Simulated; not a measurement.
{"formula": "Sr3Y2Ge3O12", "space_group": "Ia-3d", "property": "lattice thermal conductivity", "of": {"temperature_K": 300}, "method": {"name": "the phonons' Boltzmann equation with three-phonon, four-phonon and isotope scattering, and wave-like tunnelling between branches, on forces from r²SCAN", "program": "The DFT code, phono3py 4.13 and FourPhonon 1.3, with our own scripts for the force constants and the isotopes' scattering", "known_error": "In our test of r²SCAN near 300 K on 44 crystals that are bonded in three dimensions, it lay typically 13% above single crystals' measured values and 50% above polycrystals', and one in ten was off by a factor of 2. Our tests used an earlier version of our scripts."}, "notes": ["The crystal is taken as perfectly ordered, and any mixing of its elements on one kind of site, as in a solid solution, would usually lower the conductivity, and greatly if their masses differ widely.", "The conductivity is a mean over directions, for the perfect lattice as it is at 0 K, whether or not that survives to this temperature.", "The force constants were fitted to the forces in 18 randomly displaced supercells, with Born charges found by perturbation theory with r²SCAN.", "The strongest bonds set the cubic forces' share, which says little of a loosely held atom.", "The carriers' medians are weighted by the heat that each mode carries, and that of the free path needn't be the product of the other two. These medians follow whichever modes still carry the heat, so more scattering can raise them.", "Branches are counted from the lowest at each wavevector.", "The phonons' mesh has 125 wavevectors, and a listed mode's share of the heat is that of all its equivalent wavevectors together. The modes nearest Γ also stand for the longer waves that the mesh misses, so their shares, and those of the lowest frequencies, depend on the mesh.", "Tunnelling between branches is in the conductivity, and is left out of the shares of the heat and of the medians.", "Wavevectors q are in the reciprocal axes of the conventional cell.", "The remaining notes are on the crystal's structure and ground state.", "The gap in r²SCAN is typically 20 to 30% too narrow, by our tests."], "structure": {"cell": {"a": 13.113}, "sites": [["Sr", "24c", 0.125, 0, 0.25], ["Y", "16a", 0, 0, 0], ["Ge", "24d", 0.375, 0, 0.25], ["O", "96h", 0.0395, 0.0518, 0.659]], "relaxed_in": "r²SCAN", "starting_structure": "a calculated one from the Materials Project"}, "values": {"conductivity_W_per_m_K": 4.3, "isotopically_pure_conductivity_W_per_m_K": 4.3, "conductivity_in_100_nm_grains_W_per_m_K": 2.9, "frequency_below_which_heat_is_carried_in_100_nm_grains_cm-1": {"50%": 73, "90%": 176}, "percent_of_heat_by_the_lowest_three_branches_in_100_nm_grains": 48, "lattice_thermal_diffusivity_mm2_per_s": 1.9, "isochoric_heat_capacity_MJ_per_m3_K": 2.28, "heat_carriers": {"median_free_path_nm": 50, "median_speed_km_per_s": 3.1, "median_lifetime_ps": 13, "percent_of_heat_capacity_that_carries_half_the_heat": 0.44}, "frequency_below_which_heat_is_carried_cm-1": {"50%": 44, "90%": 144}, "percent_of_heat_by_frequency_cm-1": {"0 to 40": 24, "40 to 60": 35, "60 to 80": 15, "80 to 100": 9, "100 to 120": 3, "120 to 140": 4, "140 to 160": 3, "160 to 180": 2, "180 to 200": 1, "over 200": 5}, "percent_of_heat_by_branch": {"1": 22, "2": 24, "3": 18, "4": 2, "5": 8, "6": 1, "7 to 240": 25}, "modes_that_carry_the_most_heat": [{"branch": 3, "at": "q = (1/5, 1/5, 0)", "equivalent_wavevectors": 12, "frequency_cm-1": 43, "speed_km_per_s": 5.9, "lifetime_ps": 23, "percent_of_heat": 14.4}, {"branch": 1, "at": "q = (1/5, 1/5, 0)", "equivalent_wavevectors": 12, "frequency_cm-1": 22, "speed_km_per_s": 3.0, "lifetime_ps": 61, "percent_of_heat": 9.9}, {"branch": 2, "at": "q = (1/5, 1/5, 0)", "equivalent_wavevectors": 12, "frequency_cm-1": 28, "speed_km_per_s": 3.8, "lifetime_ps": 38, "percent_of_heat": 9.9}, {"branch": 5, "at": "q = (2/5, 1/5, 1/5)", "equivalent_wavevectors": 24, "frequency_cm-1": 74, "speed_km_per_s": 5.3, "lifetime_ps": 9.2, "percent_of_heat": 6.9}, {"branch": 2, "at": "q = (2/5, 1/5, 1/5)", "equivalent_wavevectors": 24, "frequency_cm-1": 44, "speed_km_per_s": 3.5, "lifetime_ps": 16, "percent_of_heat": 5.3}, {"branch": 1, "at": "q = (2/5, 1/5, 1/5)", "equivalent_wavevectors": 24, "frequency_cm-1": 41, "speed_km_per_s": 3.2, "lifetime_ps": 19, "percent_of_heat": 5.2}, {"branch": 2, "at": "q = (3/5, 1/5, 0)", "equivalent_wavevectors": 24, "frequency_cm-1": 51, "speed_km_per_s": 3.2, "lifetime_ps": 12, "percent_of_heat": 3.0}, {"branch": 3, "at": "q = (2/5, 0, 0)", "equivalent_wavevectors": 6, "frequency_cm-1": 65, "speed_km_per_s": 5.8, "lifetime_ps": 10, "percent_of_heat": 2.5}], "heat_capacity_weighted_anharmonic_linewidth_percent_of_frequency": 1.5, "cubic_forces_at_classical_thermal_displacements_percent_of_harmonic": 16, "four_phonon_percent_of_heat_carrying_phonons_scattering": 4, "tunnelling_percent_of_conductivity": 19}, "ground_state": {"method": "r²SCAN", "program": "dft", "energy_above_hull_meV_per_atom": 0, "magnetic_order": "none"}, "notes_on_the_results": {"notes": ["The isotopes' scattering is by Tamura's formula, with each atom's density of modes from our own sum over 4,166 wavevectors, in place of phono3py's widths.", "The conductivity may not be converged, since the mesh of phonons has only 125 wavevectors.", "The conductivity would be 3% higher without four-phonon scattering, and 1% higher in the relaxation-time approximation.", "Our own correction for the longest sound waves, which phono3py's mesh samples poorly, gives 15% of the conductivity.", "The grains' walls are taken to scatter every phonon. The conductivity in grains includes 0.82 W/(m K) of tunnelling, which was calculated again with the walls' scattering added to the modes' widths.", "Tunnelling isn't calculated again for the mean values without four-phonon scattering and with one isotope of each element, but is held at 0.82 W/(m K).", "By the fitted force constants, the lowest optical mode at Γ is 72 cm⁻¹, with 48% of its kinetic energy on Sr, 29% on Y, 12% on Ge and 10% on O; and the lowest mode of the waves that double the cell, at N, is 52 cm⁻¹, moving the atoms mostly across the wavevector, with 35% of its kinetic energy on Sr, 24% on Y, 22% on Ge and 19% on O. A mode can be low because its atoms are heavy, so these shares needn't show which atom is held most loosely.", "A separate calculation of its harmonic spectrum, by frozen waves, found no imaginary mode at its own wavevectors."]}, "run_times": {"this_property": ["Drawing of randomly displaced supercells: 7 s on 4 vCPUs (Intel Xeon).", "r²SCAN single point, 22 runs: from 36 s (240 atoms, 2 k-points) to 2.9 min (400 atoms, 2 k-points) on 16 vCPUs (AMD EPYC), summing to 29 min.", "r²SCAN DFPT permittivity and Born charges with their ground state (80 atoms, 2×2×2 k-mesh, further k-points of its own for the field's response): 66 s on 16 vCPUs (AMD EPYC).", "phono3py and FourPhonon, phonon Boltzmann transport with three-phonon scattering and randomly sampled four-phonon processes, after a fit of force constants to given forces (80 atoms, 125 three-phonon q-points): 14 min on 60 vCPUs (AMD EPYC).", "Together these used 21 vCPU-hours."]}}